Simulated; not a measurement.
{"formula": "YbCuGe", "space_group": "P6_3/mmc", "property": "electric field gradients and quadrupole couplings", "method": {"name": "r²SCAN", "program": "dft", "known_error": "In our tests on 74 crystals, none a known magnet or with a U, 83 quadrupole couplings lay typically 10% from the measured ones, but small ones can be far off, and in four salts with nearly degenerate d orbitals Fe's Mössbauer splittings were mostly 1.6 to 3 times too large."}, "notes": ["The gradients are for atoms at rest. Vzz is the tensor's principal value of largest size. A coupling is the size of eQVzz/h, for the isotope's tabulated quadrupole moment Q (Stone, IAEA, INDC(NDS)-0833, 2021).", "Spin–orbit coupling is left out, which can move the gradients at and beside Yb. In our tests it moved some heavy elements' by next to nothing, and Bi's in Bi₂Se₃ by over half.", "The gradients are those of the magnetic state, whose order, uneven filling of the orbitals or slight distortion can give a site a gradient or an asymmetry that the structure's symmetry forbids. Where it makes a site's atoms differ, the largest is given. An NQR line leaves out the hyperfine field of that order, which would split it.", "The remaining notes are on the crystal's structure and ground state.", "r²SCAN binds trivalent Yb too weakly, by about 0.6 eV for each Yb atom beyond its usual error, and divalent YbCl₂ by 0.4, in our tests against measurement. It also puts Yb's filled 4f levels too high, which narrows the gap of a compound of divalent Yb or closes it."], "caution": "Some of these results are doubtful; see the notes after them.", "structure": {"cell": {"a": 4.167, "c": 7.629}, "sites": [["Yb", "2a", 0, 0, 0], ["Cu", "2c", "1/3", "2/3", 0.25], ["Ge", "2d", "1/3", "2/3", 0.75]], "relaxed_in": "r²SCAN", "starting_structure": "a calculated one from the Materials Project"}, "values": {"sites": {"Yb": {"Vzz_1e21_V_per_m2": null}, "Cu": {"Vzz_1e21_V_per_m2": 5.36, "asymmetry": 0.01, "Vzz_axis": "along c", "isotope": "63Cu", "quadrupole_coupling_size_MHz": 28.5, "highest_NQR_line_MHz": 14.3}, "Ge": {"Vzz_1e21_V_per_m2": 2.3, "asymmetry": 0.03, "isotope": "73Ge", "quadrupole_coupling_size_MHz": 10.9, "highest_NQR_line_MHz": 1.82}}}, "ground_state": {"method": "r²SCAN", "program": "dft", "energy_above_hull_meV_per_atom": 16, "magnetic_order": "antiferromagnetic", "kind_of_order_is_decided_in_this_method": false}, "notes_on_the_results": {"notes": ["In 10²¹ V/m², Vzz comes out as −1.94 (asymmetry 0.07) at Yb. That isn't given as a value, since the f shell may be partly filled, and this calculation can't be relied on for which of its orbitals are filled.", "By Löwdin's projections, Cu's d orbitals hold 9.69 electrons, and dxy + dx²−y² − (dxz + dyz)/2 − dz² is −0.07, with z along the axis of Vzz. These counts move charge from anions to cations, so they compare only between sites with like neighbours, and to about 0.03 electron. A positive imbalance makes Vzz more positive, but uneven p orbitals, which aren't counted, often outweigh it.", "At Ge, a coarser mesh of k-points may change the gradient by up to a quarter, or by 0.04 × 10²¹ V/m² where it is small.", "The remaining notes are on the crystal's structure and ground state.", "The crystal lies 16 meV per atom above another structure of this formula, one from Alexandria in space group Pnma.", "The magnetic order is undecided, since the lowest states are too close to rank with confidence. DFT often gives a metal weak moments that the real one lacks, so this one's may not be real.", "Spin–orbit coupling takes the ground state's density of states at the Fermi level from 1.58 to 2.43 per eV per atom. So large a change may come from a sharp peak, and is then unreliable.", "Spin–orbit coupling takes the ground state's largest spin moment from 0.37 to 0.23 μB."]}, "run_times": {"this_property": ["r²SCAN single point with electric field gradients, 2 runs (12 atoms, spin-polarised): 50 s (400 k-points) and 2.2 min (792 k-points) on 16 vCPUs (AMD EPYC).", "r²SCAN single point (12 atoms, 504 k-points, spin-polarised): 2.2 min on 16 vCPUs (AMD EPYC).", "Together these used 85 vCPU-minutes."]}}